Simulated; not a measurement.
{"formula": "In3AlSb4", "space_group": "P-43m", "property": "piezoelectric response", "method": {"name": "r²SCAN+rVV10, from the Berry phases and stresses of strained cells, the Born charges and the vibrations at Γ, at 0 K, with the response to a field in r²SCAN", "program": "dft", "known_error": "In our tests of r²SCAN on three crystals like wurtzite, d₃₃ was 2 to 20% from the measured one, and a soft crystal's coefficients, or those whose electrons' and atoms' parts largely cancel, can be much further off."}, "notes": ["The coefficients are the independent ones of one domain, in Voigt's notation, with x along a and y in the plane of a and b. e is for a held strain, and d for a free crystal.", "The values leave out spin–orbit coupling.", "The remaining notes are on the crystal's structure and ground state.", "Without spin–orbit coupling, a narrow gap in r²SCAN+rVV10 of a compound of Sb, Te, Hg or Tl can be too wide as well as too narrow.", "With spin–orbit coupling a gap in r²SCAN+rVV10 is usually too narrow, so it needn't be nearer the real one than the gap without."], "caution": "Some of these results are doubtful; see the notes after them.", "values": {"largest_longitudinal_e_C_per_m2": 0.12, "largest_longitudinal_d_pC_per_N": 1.9, "largest_shear_d_pC_per_N": 3.3, "size_of_hydrostatic_d_pC_per_N": 0.0, "largest_longitudinal_g_mV_m_per_N": 13.9, "largest_thickness_coupling_k2_percent": 0.1, "largest_shear_thickness_coupling_k2_percent": 0.3, "largest_clamped_film_e31f_C_per_m2": 0.1, "largest_harvesting_figure_GPa": 0.1, "e_C_per_m2": {"e14": -0.1}, "d_pC_per_N": {"d14": -3.2}, "elastic_constants_GPa": {"C11": 70.5, "C12": 37.9, "C44": 32.0}}, "structure": {"cell": {"a": 6.427}, "sites": [["In", "3c", 0, 0.5, 0.5], ["Al", "1a", 0, 0, 0], ["Sb", "4e", 0.2415, 0.2415, 0.2415]], "relaxed_in": "r²SCAN+rVV10", "starting_structure": "an ordered model of a disordered alloy, made by putting other elements into a structure from the Materials Project or the Crystallography Open Database and relaxing it with the learned potential PET-OMat"}, "ground_state": {"method": "r²SCAN+rVV10", "program": "dft", "energy_above_hull_meV_per_atom": 6, "magnetic_order": "none"}, "notes_on_the_results": {"notes": ["The longitudinal e is largest in size along [111], at −0.12 C/m². Of that, −0.77 comes from the electrons with the atoms held, and +0.65 from the atoms' shifts, to which the vibration at 176 cm⁻¹ (50% In and 49% Sb, by kinetic energy) gives +0.45.", "A plate's most nearly longitudinal thickness vibration has a coupling k² of up to 0.1%, with the plate's normal along [111]. Along it, the static permittivity with the cell held is 15.2, and the stiffness against stretching is 91 GPa. A shear thickness vibration's k² is up to 0.3%, with the normal along [110]. Its motion is along (x, y, z) = (0.00, 0.00, 1.00), with an e of 0.10 C/m² in size and a stiffness at zero field of 32.0 GPa. The static permittivity along that normal is 15.2.", "In a film that its substrate holds in the plane, the transverse coefficient e₃₁,f, which is the charge on its faces for a stretch in the plane, is up to 0.10 C/m² in size, with the film's normal along [001]. With that normal, e₃₁,f is −0.10 C/m² for a stretch along (x, y, z) = (0.71, 0.71, 0.00), against +0.10 for one across that. Of the −0.10, −0.67 comes from the electrons with the atoms held, and +0.57 from the atoms' shifts, to which the vibration at 176 cm⁻¹ (50% In and 49% Sb, by kinetic energy) gives +0.39. The harvesting figure e₃₁,f²/ε is up to 0.1 GPa, with the normal along [001], where the film's relative permittivity is 15.2.", "In size, the largest longitudinal d is 1.9 pC/N, along [111]. The largest voltage coefficient g of a plate with electrodes on its faces, which is d over the free crystal's permittivity, both along its normal, is 13.9 mV m/N, along [111]. The largest shear coefficient of any cut is 3.3 pC/N in size, with the field along [001], and the shear in the plane normal to the field. The crystal isn't polar, so an equal pressure on all sides gives no polarisation.", "The electrons' and the atoms' parts largely cancel, so e and the figures that follow from it are rough.", "The remaining notes are on the crystal's structure and ground state.", "Another structure of this formula, one built by analogy with a form of In₃GaSb₄, in space group I-42m, lies 5 meV per atom below the crystal."]}, "run_times": {"this_property": ["r²SCAN+rVV10 finite-difference Γ-point phonons with their ground state (8 atoms, 128 k-points): 30 s on 16 vCPUs (AMD EPYC).", "r²SCAN DFPT permittivity and Born charges with their ground state (8 atoms, 128 k-points, 128-point k-mesh for the density and further k-points of its own for the field's response): 32 s on 16 vCPUs (AMD EPYC).", "r²SCAN+rVV10 single point with Berry-phase polarisation (8 atoms, 7×7×7 k-mesh): 35 s on 4 vCPUs (AMD EPYC).", "r²SCAN+rVV10 single point with Berry-phase polarisation, 2 runs (8 atoms, 7×7×7 k-mesh): 38 s each on 16 vCPUs (AMD EPYC).", "Together these used 39 vCPU-minutes."]}}